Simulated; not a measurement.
{"formula": "YAlO3", "space_group": "Pnma", "property": "barrier to an ion's migration", "of": {"ion": "O", "charge": -2, "mechanism": "vacancy", "path": "the easiest"}, "method": {"name": "r²SCAN in a supercell, on paths from nudged elastic bands in the learned potential PET-MAD", "program": "The DFT code, with UPET 0.3.1 and ASE 3.30 for the paths", "known_error": "For doubly charged ions in crystals without moments we have compared only four barriers with measurements, which plain r²SCAN missed by 0.1 to 0.3 eV, three of them too low."}, "notes": ["The barrier is the least energy, above the lowest form of one isolated vacancy, at which the hops that were found join into an endless path. The energy to make the vacancy, its binding to other defects, and zero-point motion are left out.", "The supercell has 80 atoms and repeats every 10.4 Å, with the crystal's lattice held. The vacancy is made by removing O²⁻, against a uniform background charge, so no polaron goes with it.", "The potential's own values come from structures that the learned potential PET-MAD relaxed and DFT didn't. The potential was trained on r²SCAN, and has no notion of charge.", "Within one search, any second potential only recalculates the energies, with no atom moved, and its figures aren't given here.", "An element's sites are numbered in the order in which the structure lists them.", "Fixed settings of the search for hops, unless a run says otherwise: BFGS relaxes the defect's forms to 0.015 eV/Å or for 150 steps, whichever comes first. A band starts with 5 to 9 images between its ends, and has springs of 1 eV/Å² and the improved tangent. FIRE moves it to 0.3 eV/Å or for 25 steps, and then, with its top image climbing and looser limits for the others, to 0.04 eV/Å or for 80 steps. A band that passes a resting place is split there. A top image that hasn't settled is then moved on its own, by BFGS. A hop is given up if its ends relax to other places, if over 0.12 eV/Å is left on its top image, or if an atom jumps over 2.2 Å between images. In a larger cell BFGS relaxes each form and saddle to 0.01 eV/Å or for 110 steps, with a saddle kept from moving along its band. Any band still running 120 minutes into the search is stopped, and so is any relaxation at 180 minutes.", "Fixed settings of DFT's correction of a hop: it takes up to 10 quasi-Newton steps, which start from the potential's force constants and move no atom over 0.2 Å. They end once the next is predicted to change the energy by under 0.02 eV, or 0.06 after the last that is allowed, and that change is added. A saddle whose first forces reach 0.15 eV/Å (rms) is also tested by a step off it, if any step is left.", "The remaining notes are on the crystal's structure and ground state.", "The gap in r²SCAN is typically 20 to 30% too narrow, by our tests."], "caution": "Some of these results are doubtful; see the notes after them.", "structure": {"cell": {"a": 5.326, "b": 7.378, "c": 5.18}, "sites": [["Y", "4c", 0.0528, 0.25, 0.4879], ["Al", "4a", 0, 0, 0], ["O", "4c", 0.4783, 0.25, 0.584], ["O", "8d", 0.2066, 0.5443, 0.7063]], "relaxed_in": "r²SCAN", "starting_structure": "a calculated one from the Materials Project"}, "values": {"barrier_eV": 0.6, "path_crosses_the_crystal": "along a", "hops_calculated_in_DFT": [{"between": "O2 and O2", "length_Å": 2.7, "direction": "in the ac plane", "saddle_above_the_lowest_form_eV": 0.6}, {"between": "O1 and O2", "length_Å": 2.66, "direction": "along ⟨112⟩", "saddle_above_the_lowest_form_eV": 0.61}, {"between": "O2 and O2", "length_Å": 2.71, "saddle_above_the_lowest_form_eV": 0.67}, {"between": "O1 and O2", "length_Å": 2.69, "saddle_above_the_lowest_form_eV": 0.72}, {"between": "O1 and O2", "length_Å": 2.72, "saddle_above_the_lowest_form_eV": 0.75}, {"between": "O1 and O2", "length_Å": 2.72, "saddle_above_the_lowest_form_eV": 0.89}], "energy_above_the_lowest_form_eV": {"O2": 0.0, "O1": 0.0}, "neighbours_of_the_moving_ion": {"at_the_limiting_saddle": "1 Al at 1.74 Å and 2 Y at 2.15 to 2.34 Å", "nearest_other_atom_there": "O at 2.49 Å", "nearest_Al_there_had_they_not_moved": "1.55 Å", "nearest_Al_when_it_is_on_its_lattice_site": "2 at 1.91 Å"}, "by_the_learned_potential_alone": {"barrier_without_size_correction_eV": null, "energies_along_the_limiting_hop_without_size_correction_eV": [0.02, 0.57, 1.23, 1.53, 1.3, 0.89, 0.02], "limiting_hop_bows_by_Å": 0.2}}, "ground_state": {"method": "r²SCAN", "program": "dft", "energy_above_hull_meV_per_atom": 0, "magnetic_order": "none"}, "notes_on_the_results": {"notes": ["As the potential relaxes it in this supercell, without DFT, the vacancy is lowest at O1. It is 0.02 eV higher at O2.", "The barrier isn't corrected for the strain between the defect and its periodic copies, which is often worth 0.1 eV. The potential's correction, from a cell of 320 atoms (14.9 Å), wasn't applied, since the potential is too far from r²SCAN here. By a sum over point charges, the charge's interaction with its copies makes the barrier too high by about 0.5 eV divided by the static permittivity, which wasn't calculated.", "On the potential's vacancy and saddle, r²SCAN found forces of 1.02 eV/Å (rms). Relaxing them in r²SCAN moved atoms by up to 0.38 Å. That took 6 steps for the vacancy and 1 step for the saddle.", "Joining hops into one network in all three directions takes 0.67 eV, by a calculation that rests partly on structures which only the potential relaxed.", "The potential's own barrier has no value, since the top of a hop that may decide the barrier changes from 1.53 to 0.79 eV between supercells of 80 and 320 atoms. Taken as they stand, its energies give 1.53 eV in this supercell.", "The search follows a limited number of forms and hops, and can miss a lower path. Of 13 candidate hops, 9 were followed to a saddle."]}, "run_times": {"this_property": ["The learned potential PET-MAD, relaxations and nudged elastic bands for a vacancy's hops (79 atoms, at least 9 paths, minima and saddles relaxed again with 319 atoms): 8.9 min on 16 vCPUs (AMD EPYC).", "The learned potential PET-MAD, finite-difference Hessian to precondition DFT's steps, 8 runs (79 atoms): 49 to 62 s each on 4 vCPUs (Intel Xeon), summing to 7.2 min.", "r²SCAN single point, 25 runs (79 atoms, 1 k-point, charged cell): 13 to 19 s each on 4 vCPUs (AMD EPYC), summing to 7.0 min.", "Together these used 3.3 vCPU-hours."]}}